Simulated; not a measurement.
{"material": "amorphous Ta₀.₉Pr₀.₁O₂.₄ on Si", "family": "amorphous insulators on silicon, germanium and other cubic channels", "design": {"channel": "Si", "host": "Ta", "guest": "Pr", "share": 0.1, "nitrogen": 0}, "what": "one periodic stack of amorphous Ta₀.₉Pr₀.₁O₂.₄ and Si(001), with two interfaces", "formula": "Pr3Ta27O88Si88", "method": "A stack is periodic, with two abrupt interfaces on Si(001), and has no native oxide, interlayer, hydrogen or fixed charge. The insulator has just enough extra anions to take the electrons of the faces' cut bonds. The insulator was melted and quenched between the faces by the learned potential PET-MAD, with every mass set to 25 u, under restraints that keep the channel whole, its back bonds free of anions, the anions apart and the film unpolarised. Then r²SCAN relaxed it for up to about eight steps at one k-point, with the channel's inner planes held, and lined up the two sides by the potentials at their atoms. The insulator's edges are medians over 6 cells of the glass alone, which PET-MAD quenched and r²SCAN relaxed. They are from PBE0 with 1/ε∞ of exact exchange, in one snapshot of PET-MAD's zero-point and 300 K vibrations. The channel's edges are HSE06's at r²SCAN's lattice, with the valence edge raised as spin–orbit coupling raises r²SCAN's. The code is our DFT code, but for the channel's lattice and spin–orbit shift and the glass's ε∞, which are VASP's.", "check_against_measurements": {"summary": "This method failed its check, against internal photoemission from one group on 12 channels and photoemission from seven groups on silicon. Between channels, a change in the insulator's conduction edge over the channel's valence edge was 0.68 eV off (root mean square), where 0.5 was allowed and predicting no change gives 0.70. A change of insulator was 0.69 eV off for electrons, against 0.64, and 0.87 for holes, against 0.92. Without silica, both were about twice as far off as predicting no change. Against internal photoemission, the conduction edges of insulators other than silica lay 0.5 eV too low on silicon, on average, and 0.5 eV too high on germanium. Barriers for holes were 0.7 eV too high on average, and Al₂O₃'s and HfO₂'s on silicon 0.9 to 2.3 eV too high. Nine of the alloy channels weren't compared, SiGe among them. The channel's gap, which the barrier for electrons subtracts, is unchecked, as are the density, the permittivity and the bonds.", "properties": {}}, "known_limit": "Where our DFT code holds a lanthanide's 4f shell in the core, it uses pslibrary's PAW files with an added f projector. That projector was set by agreement with VASP, so a repeat in VASP isn't wholly independent.", "caveats": ["The potential feels no long-range field, and it sets where the ions near the interface end up, and so the interface's dipole. Melting eight pairs again in r²SCAN moved their mean barriers by up to 0.7 eV, and the standard errors leave that out.", "A stack has a gap if r²SCAN gives it over 0.3 eV at its one k-point. The others are averaged in, and the mean is unsound if they are the majority.", "The learned potential treated Pr as La. DFT has Pr with its 4f shell in the core, so the edges leave out any 4f levels.", "By our own rule, a cell is partly crystallised if its cations' strongest Bragg peak is over half a perfect crystal's. Glassy ones have 0.15 to 0.4 of it, and some lie between.", "The hybrid's gaps of these glasses can miss those of real films by about 2 eV either way. Silica's is 9.9 eV against a measured 8.9 (Afanas'ev and Stesmans, 2000)."], "against_photoemission": "This very pair wasn't compared. In the check's Ta₂O₅ on Si, the barrier for holes is 0.53 eV above one group's measured value. This design may miss by another amount.", "this_stack": {"electron_barrier_ev": 0.889, "hole_barrier_ev": 3.575, "r2scan_gap_at_one_k_point_ev": 0.055}, "mean_of_all_stacks": {"electron_barrier_ev": 0.702, "hole_barrier_ev": 3.762, "percent_with_a_gap": 80.0}, "partly_crystallised": false, "strongest_bragg_peak_of_the_cations": 0.181, "mean_atom_of_the_channel_faces": {"bonds_to_insulator_anions": 2.125, "bonds_to_insulator_cations": 0.0, "bonds_along_the_face": 0.0, "share_with_under_four_bonds": 0.0}, "largest_force_left_ev_angstrom": 0.761, "quench_ps": 13.8, "structure_from_learned_potential": {"lattice_angstrom": [[10.88, 0.0, 0.0], [0.0, 10.88, 0.0], [0.0, 0.0, 30.042]], "sites_fractional": [["Si", 0.0177, 0.0299, 0.4524], ["Si", 0.2276, 0.2348, 0.4552], ["Si", 0.0253, 0.5103, 0.449], ["Si", 0.2201, 0.7274, 0.4499], ["Si", 0.5242, 0.0194, 0.4568], ["Si", 0.7218, 0.2329, 0.4532], ["Si", 0.5093, 0.5231, 0.4546], ["Si", 0.7523, 0.6706, 0.4756], ["Si", 0.133, 0.373, 0.4049], ["Si", 0.3744, 0.1227, 0.4119], ["Si", 0.1195, 0.8797, 0.4083], ["Si", 0.3743, 0.6302, 0.4075], ["Si", 0.6174, 0.3787, 0.4092], ["Si", 0.8712, 0.131, 0.4084], ["Si", 0.6236, 0.878, 0.4089], ["Si", 0.8686, 0.622, 0.4104], ["Si", 0.9992, 0.2515, 0.3621], ["Si", 0.2518, 0.9997, 0.3636], ["Si", 0.9936, 0.7507, 0.3639], ["Si", 0.2551, 0.5016, 0.3614], ["Si", 0.4956, 0.2494, 0.3639], ["Si", 0.7496, 0.9989, 0.3636], ["Si", 0.5011, 0.7547, 0.3631], ["Si", 0.7483, 0.4976, 0.3632], ["Si", 0.125, 0.125, 0.3169], ["Si", 0.375, 0.375, 0.3169], ["Si", 0.125, 0.625, 0.3169], ["Si", 0.375, 0.875, 0.3169], ["Si", 0.625, 0.125, 0.3169], ["Si", 0.875, 0.375, 0.3169], ["Si", 0.625, 0.625, 0.3169], ["Si", 0.875, 0.875, 0.3169], ["Si", 0.0, 0.0, 0.2716], ["Si", 0.25, 0.25, 0.2716], ["Si", 0.0, 0.5, 0.2716], ["Si", 0.25, 0.75, 0.2716], ["Si", 0.5, 0.0, 0.2716], ["Si", 0.75, 0.25, 0.2716], ["Si", 0.5, 0.5, 0.2716], ["Si", 0.75, 0.75, 0.2716], ["Si", 0.125, 0.375, 0.2263], ["Si", 0.375, 0.125, 0.2263], ["Si", 0.125, 0.875, 0.2263], ["Si", 0.375, 0.625, 0.2263], ["Si", 0.625, 0.375, 0.2263], ["Si", 0.875, 0.125, 0.2263], ["Si", 0.625, 0.875, 0.2263], ["Si", 0.875, 0.625, 0.2263], ["Si", 0.0, 0.25, 0.1811], ["Si", 0.25, 0.0, 0.1811], ["Si", 0.0, 0.75, 0.1811], ["Si", 0.25, 0.5, 0.1811], ["Si", 0.5, 0.25, 0.1811], ["Si", 0.75, 0.0, 0.1811], ["Si", 0.5, 0.75, 0.1811], ["Si", 0.75, 0.5, 0.1811], ["Si", 0.125, 0.125, 0.1358], ["Si", 0.375, 0.375, 0.1358], ["Si", 0.125, 0.625, 0.1358], ["Si", 0.375, 0.875, 0.1358], ["Si", 0.625, 0.125, 0.1358], ["Si", 0.875, 0.375, 0.1358], ["Si", 0.625, 0.625, 0.1358], ["Si", 0.875, 0.875, 0.1358], ["Si", 0.0001, 0.9985, 0.09], ["Si", 0.2495, 0.2487, 0.0905], ["Si", 0.0033, 0.4972, 0.0902], ["Si", 0.252, 0.7488, 0.0903], ["Si", 0.4998, 0.9963, 0.09], ["Si", 0.7548, 0.2472, 0.0908], ["Si", 0.4992, 0.4988, 0.0922], ["Si", 0.7515, 0.7527, 0.0898], ["Si", 0.1237, 0.3701, 0.0438], ["Si", 0.376, 0.123, 0.0461], ["Si", 0.1311, 0.8766, 0.0459], ["Si", 0.3717, 0.6172, 0.0462], ["Si", 0.622, 0.3691, 0.0492], ["Si", 0.8757, 0.1212, 0.0436], ["Si", 0.6225, 0.8734, 0.043], ["Si", 0.8849, 0.6293, 0.0468], ["Si", 0.0192, 0.2258, 0.9981], ["Si", 0.2318, 0.0236, 0.0008], ["Si", 0.0181, 0.7473, 0.0004], ["Si", 0.2832, 0.4595, 0.0018], ["Si", 0.5015, 0.245, 0.0012], ["Si", 0.7181, 0.0288, 0.0005], ["Si", 0.5176, 0.718, 0.0029], ["Si", 0.7283, 0.5208, 0.0118], ["O", 0.1503, 0.7284, 0.621], ["O", 0.3252, 0.2812, 0.7746], ["Ta", 0.3795, 0.9657, 0.5604], ["O", 0.8244, 0.6738, 0.9097], ["Ta", 0.0463, 0.0996, 0.8443], ["O", 0.2218, 0.0079, 0.5519], ["O", 0.1132, 0.6678, 0.9699], ["Ta", 0.1729, 0.6061, 0.7546], ["O", 0.9865, 0.4286, 0.4921], ["O", 0.4206, 0.1934, 0.6905], ["O", 0.3891, 0.3577, 0.0003], ["O", 0.6786, 0.7683, 0.6708], ["O", 0.7747, 0.4578, 0.9649], ["O", 0.0381, 0.7633, 0.5452], ["Ta", 0.4457, 0.5427, 0.727], ["O", 0.0866, 0.4624, 0.7701], ["O", 0.3129, 0.5224, 0.7817], ["O", 0.1465, 0.5006, 0.8539], ["O", 0.2489, 0.4845, 0.949], ["Pr", 0.9034, 0.4193, 0.7127], ["Ta", 0.6153, 0.4208, 0.6251], ["O", 0.5707, 0.58, 0.8445], ["O", 0.1211, 0.62, 0.4651], ["O", 0.5904, 0.3204, 0.8469], ["Ta", 0.2129, 0.3855, 0.8152], ["O", 0.4971, 0.4873, 0.6729], ["Ta", 0.1531, 0.588, 0.9125], ["O", 0.5767, 0.864, 0.7899], ["O", 0.1612, 0.8716, 0.7109], ["Ta", 0.8933, 0.8552, 0.5382], ["O", 0.2882, 0.9779, 0.9515], ["O", 0.9387, 0.8329, 0.9654], ["O", 0.0016, 0.4962, 0.9178], ["O", 0.7576, 0.2443, 0.9097], ["Ta", 0.0749, 0.7688, 0.6732], ["O", 0.9299, 0.8477, 0.6628], ["O", 0.6257, 0.1253, 0.4692], ["Ta", 0.2909, 0.0175, 0.8905], ["O", 0.6522, 0.0345, 0.8565], ["O", 0.5175, 0.6908, 0.7351], ["Ta", 0.3368, 0.4155, 0.5488], ["O", 0.207, 0.0938, 0.7329], ["O", 0.8776, 0.9672, 0.5847], ["O", 0.2518, 0.3149, 0.5874], ["Ta", 0.8617, 0.3974, 0.9187], ["O", 0.7701, 0.8107, 0.4953], ["Pr", 0.7772, 0.1168, 0.7637], ["O", 0.7594, 0.5984, 0.7963], ["O", 0.9361, 0.1906, 0.7164], ["Ta", 0.9284, 0.814, 0.9021], ["O", 0.8777, 0.1528, 0.8399], ["O", 0.2797, 0.613, 0.7062], ["O", 0.4352, 0.4623, 0.4956], ["Ta", 0.7818, 0.0859, 0.8927], ["O", 0.6043, 0.7716, 0.8819], ["O", 0.5957, 0.253, 0.6212], ["O", 0.945, 0.3457, 0.5748], ["O", 0.7507, 0.0017, 0.9469], ["O", 0.2641, 0.7784, 0.4994], ["O", 0.5055, 0.968, 0.7023], ["Ta", 0.3841, 0.1439, 0.7474], ["O", 0.4139, 0.1223, 0.87], ["O", 0.8288, 0.8221, 0.8463], ["O", 0.4927, 0.4842, 0.9155], ["Ta", 0.61, 0.8464, 0.7233], ["O", 0.3545, 0.8023, 0.5807], ["O", 0.4617, 0.7308, 0.9525], ["O", 0.3072, 0.6553, 0.8837], ["O", 0.6321, 0.6241, 0.9944], ["Ta", 0.5613, 0.1117, 0.6573], ["O", 0.4967, 0.2387, 0.9441], ["Ta", 0.676, 0.442, 0.8081], ["O", 0.5475, 0.4456, 0.7642], ["O", 0.1622, 0.7584, 0.7855], ["O", 0.1156, 0.1365, 0.4707], ["O", 0.7854, 0.7555, 0.5824], ["O", 0.6162, 0.1348, 0.0003], ["O", 0.7696, 0.2929, 0.5003], ["O", 0.2652, 0.2891, 0.5041], ["Ta", 0.4725, 0.3246, 0.8915], ["O", 0.7835, 0.3442, 0.7753], ["Pr", 0.0981, 0.1932, 0.5621], ["O", 0.7811, 0.469, 0.8666], ["Ta", 0.7768, 0.8613, 0.6294], ["O", 0.4361, 0.0574, 0.6068], ["O", 0.1049, 0.2453, 0.8174], ["Ta", 0.845, 0.4185, 0.5338], ["O", 0.9625, 0.9769, 0.4995], ["O", 0.1747, 0.961, 0.8415], ["O", 0.103, 0.346, 0.6854], ["O", 0.1246, 0.1222, 0.9873], ["Ta", 0.5062, 0.9793, 0.8261], ["Ta", 0.2079, 0.7256, 0.5567], ["O", 0.9472, 0.9976, 0.8928], ["O", 0.0328, 0.6341, 0.7094], ["Ta", 0.7324, 0.6757, 0.855], ["O", 0.3471, 0.9803, 0.7824], ["O", 0.1575, 0.1339, 0.8927], ["O", 0.0731, 0.7437, 0.887], ["O", 0.0245, 0.0113, 0.7855], ["O", 0.8224, 0.5876, 0.5127], ["O", 0.4653, 0.4513, 0.5864], ["O", 0.2345, 0.5596, 0.5532], ["O", 0.7136, 0.4568, 0.5758], ["O", 0.6623, 0.9887, 0.6283], ["O", 0.3209, 0.346, 0.8636], ["O", 0.6093, 0.626, 0.473], ["Ta", 0.1766, 0.9334, 0.773], ["Ta", 0.4729, 0.6523, 0.8957], ["O", 0.9624, 0.2746, 0.951], ["O", 0.6718, 0.1608, 0.6991], ["O", 0.3968, 0.8902, 0.865], ["O", 0.5304, 0.1172, 0.783], ["O", 0.7563, 0.9229, 0.7336], ["Ta", 0.0918, 0.1815, 0.6913], ["O", 0.7416, 0.4439, 0.6669], ["O", 0.0884, 0.1133, 0.6365], ["O", 0.4687, 0.9798, 0.5061]]}, "structure_after_r2scan": {"lattice_angstrom": [[10.88, 0.0, 0.0], [0.0, 10.88, 0.0], [0.0, 0.0, 30.042]], "sites_fractional": [["Si", 0.0235, 0.0241, 0.4516], ["Si", 0.2277, 0.2326, 0.4548], ["Si", 0.0282, 0.5083, 0.447], ["Si", 0.2253, 0.7252, 0.4517], ["Si", 0.5288, 0.0183, 0.4555], ["Si", 0.7271, 0.2309, 0.4513], ["Si", 0.5165, 0.5181, 0.4537], ["Si", 0.7598, 0.6643, 0.4773], ["Si", 0.1348, 0.3696, 0.4033], ["Si", 0.3763, 0.1223, 0.4111], ["Si", 0.1261, 0.8762, 0.4083], ["Si", 0.3781, 0.6277, 0.4085], ["Si", 0.6225, 0.3766, 0.4081], ["Si", 0.876, 0.1273, 0.4084], ["Si", 0.6263, 0.8753, 0.4078], ["Si", 0.8703, 0.622, 0.4097], ["Si", 0.9992, 0.2498, 0.3615], ["Si", 0.2528, 0.9997, 0.3631], ["Si", 0.9959, 0.7511, 0.3639], ["Si", 0.2568, 0.5022, 0.3614], ["Si", 0.4972, 0.2496, 0.3634], ["Si", 0.7513, 0.9992, 0.3631], ["Si", 0.501, 0.7526, 0.3629], ["Si", 0.7498, 0.4984, 0.3627], ["Si", 0.125, 0.125, 0.3169], ["Si", 0.375, 0.375, 0.3169], ["Si", 0.125, 0.625, 0.3169], ["Si", 0.375, 0.875, 0.3169], ["Si", 0.625, 0.125, 0.3169], ["Si", 0.875, 0.375, 0.3169], ["Si", 0.625, 0.625, 0.3169], ["Si", 0.875, 0.875, 0.3169], ["Si", 0.0, 0.0, 0.2716], ["Si", 0.25, 0.25, 0.2716], ["Si", 0.0, 0.5, 0.2716], ["Si", 0.25, 0.75, 0.2716], ["Si", 0.5, 0.0, 0.2716], ["Si", 0.75, 0.25, 0.2716], ["Si", 0.5, 0.5, 0.2716], ["Si", 0.75, 0.75, 0.2716], ["Si", 0.125, 0.375, 0.2263], ["Si", 0.375, 0.125, 0.2263], ["Si", 0.125, 0.875, 0.2263], ["Si", 0.375, 0.625, 0.2263], ["Si", 0.625, 0.375, 0.2263], ["Si", 0.875, 0.125, 0.2263], ["Si", 0.625, 0.875, 0.2263], ["Si", 0.875, 0.625, 0.2263], ["Si", 0.0, 0.25, 0.1811], ["Si", 0.25, 0.0, 0.1811], ["Si", 0.0, 0.75, 0.1811], ["Si", 0.25, 0.5, 0.1811], ["Si", 0.5, 0.25, 0.1811], ["Si", 0.75, 0.0, 0.1811], ["Si", 0.5, 0.75, 0.1811], ["Si", 0.75, 0.5, 0.1811], ["Si", 0.125, 0.125, 0.1358], ["Si", 0.375, 0.375, 0.1358], ["Si", 0.125, 0.625, 0.1358], ["Si", 0.375, 0.875, 0.1358], ["Si", 0.625, 0.125, 0.1358], ["Si", 0.875, 0.375, 0.1358], ["Si", 0.625, 0.625, 0.1358], ["Si", 0.875, 0.875, 0.1358], ["Si", 0.9997, 0.9983, 0.0896], ["Si", 0.2451, 0.2519, 0.0899], ["Si", 0.0014, 0.4988, 0.0896], ["Si", 0.2517, 0.7494, 0.0905], ["Si", 0.4981, 0.9978, 0.0898], ["Si", 0.7529, 0.2493, 0.0905], ["Si", 0.5002, 0.498, 0.0918], ["Si", 0.7498, 0.7546, 0.0899], ["Si", 0.1171, 0.3715, 0.0411], ["Si", 0.3732, 0.1264, 0.0463], ["Si", 0.1306, 0.8752, 0.0448], ["Si", 0.3713, 0.618, 0.0464], ["Si", 0.6223, 0.3701, 0.0469], ["Si", 0.873, 0.1221, 0.0437], ["Si", 0.6213, 0.8745, 0.0421], ["Si", 0.8822, 0.6325, 0.0464], ["Si", 0.0119, 0.2223, 0.9956], ["Si", 0.2296, 0.0265, 0.0015], ["Si", 0.014, 0.7482, 0.9992], ["Si", 0.2802, 0.4633, 0.0017], ["Si", 0.4958, 0.2473, 0.9998], ["Si", 0.7144, 0.0337, 0.0007], ["Si", 0.5195, 0.7157, 0.0034], ["Si", 0.731, 0.5222, 0.0102], ["O", 0.1861, 0.7228, 0.6237], ["O", 0.3376, 0.2997, 0.7723], ["Ta", 0.4046, 0.9545, 0.5616], ["O", 0.8365, 0.6748, 0.9099], ["Ta", 0.0559, 0.1192, 0.8483], ["O", 0.2461, 0.0021, 0.5587], ["O", 0.1013, 0.6626, 0.9677], ["Ta", 0.1618, 0.6201, 0.7582], ["O", 0.9889, 0.4258, 0.4892], ["O", 0.432, 0.1742, 0.6918], ["O", 0.3871, 0.3633, 0.0009], ["O", 0.7219, 0.7763, 0.6759], ["O", 0.7918, 0.4636, 0.9644], ["O", 0.0542, 0.754, 0.5469], ["Ta", 0.4383, 0.5586, 0.7229], ["O", 0.0839, 0.4589, 0.7691], ["O", 0.3163, 0.5347, 0.7771], ["O", 0.1503, 0.5237, 0.848], ["O", 0.2504, 0.4902, 0.9484], ["Pr", 0.9098, 0.4279, 0.7142], ["Ta", 0.6203, 0.4231, 0.6261], ["O", 0.5685, 0.5856, 0.844], ["O", 0.1236, 0.6169, 0.4624], ["O", 0.5869, 0.33, 0.8429], ["Ta", 0.2174, 0.404, 0.81], ["O", 0.4898, 0.4921, 0.6701], ["Ta", 0.1533, 0.589, 0.9103], ["O", 0.5782, 0.8596, 0.7926], ["O", 0.1723, 0.8882, 0.7151], ["Ta", 0.9089, 0.8434, 0.5393], ["O", 0.292, 0.9841, 0.9527], ["O", 0.9408, 0.8409, 0.9645], ["O", 0.0111, 0.4788, 0.912], ["O", 0.733, 0.2571, 0.9107], ["Ta", 0.1184, 0.7509, 0.681], ["O", 0.9737, 0.8369, 0.6628], ["O", 0.6295, 0.1247, 0.4666], ["Ta", 0.3007, 0.0322, 0.8925], ["O", 0.6703, 0.0409, 0.8543], ["O", 0.5223, 0.6998, 0.7291], ["Ta", 0.3486, 0.4101, 0.5482], ["O", 0.2096, 0.1115, 0.7365], ["O", 0.9106, 0.9636, 0.5834], ["O", 0.279, 0.2984, 0.5866], ["Ta", 0.8602, 0.3963, 0.9155], ["O", 0.7786, 0.8033, 0.4967], ["Pr", 0.789, 0.1313, 0.7694], ["O", 0.7549, 0.6082, 0.7954], ["O", 0.9396, 0.2006, 0.7187], ["Ta", 0.9332, 0.82, 0.9013], ["O", 0.8912, 0.1902, 0.8486], ["O", 0.2698, 0.6365, 0.7055], ["O", 0.4428, 0.4504, 0.4934], ["Ta", 0.7857, 0.1024, 0.8953], ["O", 0.6116, 0.7668, 0.8869], ["O", 0.6016, 0.2552, 0.6254], ["O", 0.9618, 0.3313, 0.5707], ["O", 0.7548, 0.0099, 0.9473], ["O", 0.2703, 0.7714, 0.5007], ["O", 0.5402, 0.9571, 0.7], ["Ta", 0.3874, 0.1523, 0.7496], ["O", 0.4211, 0.1361, 0.8673], ["O", 0.8335, 0.8179, 0.8456], ["O", 0.4999, 0.4836, 0.9164], ["Ta", 0.6393, 0.844, 0.7267], ["O", 0.3831, 0.7885, 0.5768], ["O", 0.4571, 0.7317, 0.9541], ["O", 0.3104, 0.6599, 0.8847], ["O", 0.6324, 0.6216, 0.9911], ["Ta", 0.5888, 0.1069, 0.6609], ["O", 0.4779, 0.2384, 0.9431], ["Ta", 0.6667, 0.4535, 0.8048], ["O", 0.5461, 0.4627, 0.7599], ["O", 0.1522, 0.7747, 0.7893], ["O", 0.1193, 0.132, 0.4706], ["O", 0.8069, 0.7589, 0.5864], ["O", 0.6102, 0.1367, 0.9968], ["O", 0.7739, 0.2895, 0.4987], ["O", 0.2636, 0.2888, 0.5031], ["Ta", 0.4715, 0.3264, 0.8895], ["O", 0.7815, 0.3564, 0.7746], ["Pr", 0.1169, 0.1798, 0.5644], ["O", 0.7781, 0.4783, 0.866], ["Ta", 0.8227, 0.8665, 0.6339], ["O", 0.4803, 0.0333, 0.6077], ["O", 0.1201, 0.2533, 0.8171], ["Ta", 0.8545, 0.4087, 0.5335], ["O", 0.9725, 0.9642, 0.4975], ["O", 0.1841, 0.9783, 0.8456], ["O", 0.1064, 0.3531, 0.6839], ["O", 0.1202, 0.1208, 0.986], ["Ta", 0.5163, 0.984, 0.8261], ["Ta", 0.2243, 0.7168, 0.5616], ["O", 0.9462, 0.0038, 0.89], ["O", 0.0264, 0.6251, 0.7112], ["Ta", 0.7364, 0.6752, 0.8566], ["O", 0.3518, 0.9894, 0.7838], ["O", 0.1688, 0.1514, 0.8959], ["O", 0.0777, 0.7481, 0.8869], ["O", 0.0267, 0.0278, 0.7908], ["O", 0.8284, 0.5808, 0.5144], ["O", 0.4791, 0.4564, 0.5834], ["O", 0.2421, 0.5492, 0.5535], ["O", 0.7272, 0.4415, 0.5771], ["O", 0.7191, 0.0069, 0.6375], ["O", 0.3255, 0.366, 0.8616], ["O", 0.6166, 0.62, 0.4729], ["Ta", 0.1773, 0.9447, 0.7756], ["Ta", 0.4752, 0.6503, 0.8979], ["O", 0.9481, 0.2559, 0.947], ["O", 0.6813, 0.1712, 0.7053], ["O", 0.4081, 0.9047, 0.8672], ["O", 0.5391, 0.1187, 0.7826], ["O", 0.7729, 0.9319, 0.7454], ["Ta", 0.0947, 0.1904, 0.693], ["O", 0.7415, 0.4538, 0.6681], ["O", 0.0903, 0.1196, 0.6386], ["O", 0.4793, 0.9754, 0.5043]]}, "definitions": "The barrier for holes is the channel's valence edge less the insulator's, and that for electrons is the insulator's conduction edge less the channel's. By our own rule, the glass's valence edge passes over one filled level for every 20 anions, which in oxides usually puts it 0.2 to 0.7 eV under the highest, and with nitrogen can put it further. Its conduction edge passes over up to as many empty levels that are spread over fewer than ten atoms.", "run_times": ["r²SCAN and HSE06 on the channel's crystal in our DFT code (8 atoms): 26 s on 16 vCPUs (Intel Xeon).", "melt, quench and vibrations of the glass with PET-MAD, 6 runs (102 atoms): 1,433 to 1,548 s each on 4 vCPUs (AMD EPYC).", "r²SCAN relaxation of the glass in our DFT code, 6 runs (102 atoms): 159 to 474 s each on 16 vCPUs (AMD EPYC, Intel Xeon).", "levels of the glass in our DFT code, once with HSE06 and twice with dielectric-dependent PBE0, 6 runs (102 atoms): 271 to 498 s each on 16 vCPUs (AMD EPYC).", "melt and quench of the insulator on the channel with PET-MAD, 10 runs (206 atoms): 801 to 2,686 s each on 16 vCPUs (AMD EPYC, Intel Xeon).", "r²SCAN relaxation of the stack in our DFT code, 10 runs (206 atoms): 168 to 397 s each on 16 vCPUs (Intel Xeon)."]}